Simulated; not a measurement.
{"formula": "Ti6NiSn2", "space_group": "P-62m", "property": "Bader charges", "method": {"name": "r²SCAN, with Bader's analysis of the density", "program": "our DFT code", "known_error": "In our tests on over 100 crystals, our DFT code's and VASP's mean charges of an element differed by 0.01 e in the median, and by about 0.3 e at most, in perchlorates, where our DFT code's match a calculation with all the electrons."}, "notes": ["Sites are numbered by element in the order of the structure's list, and are given only where an element's atoms differ by 0.05 e or more.", "A Bader charge is not an oxidation state: in a salt it's usually smaller, and in an alloy it also counts how the atoms share the space.", "Our own script averages the atoms' charges, and gives any maximum of the density on a bond between two like atoms of a non-metal or metalloid to those atoms.", "Electrons between the atoms, as in an electride, count as an atom's unless the density has a maximum there.", "The values leave out spin–orbit coupling.", "The remaining notes are on the crystal's structure and ground state.", "r²SCAN can give a metal moments that are too large, or that the real one lacks, and can choose the wrong order."], "values": {"mean_charges_e": {"Ti": 0.98, "Ni": -2.37, "Sn": -1.75}, "charges_of_unlike_sites_e": {"Ti1": 0.92, "Ti2": 1.03}, "mean_basin_volumes_Å3": {"Ti": 13.2, "Ni": 21.5, "Sn": 28.9}}, "structure": {"cell": {"a": 7.454, "c": 3.293}, "sites": [["Ti", "3f", 0.3829, 0, 0], ["Ti", "3g", 0.7587, 0, 0.5], ["Ni", "1a", 0, 0, 0], ["Sn", "2d", "1/3", "2/3", 0.5]], "relaxed_in": "r²SCAN", "starting_structure": "a calculated one from the Alexandria database"}, "ground_state": {"method": "r²SCAN", "program": "our DFT code", "energy_above_hull_meV_per_atom": 30, "magnetic_order": "antiferromagnetic"}, "run_times": {"this_property": ["Our DFT code, r²SCAN single point with Bader charges (18 atoms, 512 k-points, spin-polarised): 2.9 min on 16 vCPUs (AMD EPYC)."]}}